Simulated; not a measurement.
{"formula": "BaPt2Zn", "space_group": "R-3m", "property": "electric field gradients and quadrupole couplings", "method": {"name": "r²SCAN", "program": "dft", "known_error": "These runs use's own PAW data, which differ from the ground state's."}, "notes": ["The gradients are for atoms at rest. Vzz is the tensor's principal value of largest size. A coupling is the size of eQVzz/h, for the isotope's tabulated quadrupole moment Q (Stone, IAEA, INDC(NDS)-0833, 2021).", "Spin–orbit coupling is left out, which can move the gradients at and beside Pt. In our tests it moved some heavy elements' by next to nothing, and Bi's in Bi₂Se₃ by over half.", "We haven't compared a gradient at Pt with measurement, so the known error doesn't cover it."], "caution": "Some of these results are doubtful; see the notes after them.", "structure": {"cell": {"a": 4.479, "c": 16.499}, "sites": [["Ba", "3a", 0, 0, 0], ["Pt", "6c", 0, 0, 0.1903], ["Zn", "3b", 0, 0, 0.5]], "relaxed_in": "r²SCAN", "starting_structure": "a calculated one from the Alexandria database"}, "values": {"sites": {"Ba": {"Vzz_1e21_V_per_m2": -16.9, "asymmetry": 0.0, "isotope": "137Ba", "quadrupole_coupling_size_MHz": 96.6, "highest_NQR_line_MHz": 48.3}, "Pt": {"Vzz_1e21_V_per_m2": 28.8, "asymmetry": 0.0, "Vzz_axis": "along c"}, "Zn": {"Vzz_1e21_V_per_m2": 9.63, "asymmetry": 0.0, "isotope": "67Zn", "quadrupole_coupling_size_MHz": 28.4, "highest_NQR_line_MHz": 8.53}}}, "ground_state": {"method": "r²SCAN", "program": "dft", "energy_above_hull_meV_per_atom": 93, "magnetic_order": "none"}, "notes_on_the_results": {"notes": ["By Löwdin's projections in the DFT code, Pt's d orbitals hold 9.23 electrons, and dxy + dx²−y² − (dxz + dyz)/2 − dz² is −0.08, with z along the axis of Vzz. These counts move charge from anions to cations, so they compare only between sites with like neighbours, and to about 0.03 electron. A positive imbalance makes Vzz more positive, but uneven p orbitals, which aren't counted, often outweigh it.", "The gradient at Pt is what is left of large parts that cancel.", "At Ba and Zn, a coarser mesh of k-points may change the gradient by up to a quarter, or by 0.04 × 10²¹ V/m² where it is small."]}, "run_times": {"this_property": ["r²SCAN single point with electric field gradients (4 atoms, 12,800 k-points): 75 s on 4 vCPUs (Intel Xeon).", "r²SCAN single point with electric field gradients on a coarser k-mesh as a check (4 atoms, 5,324 k-points): 76 s on 4 vCPUs (Intel Xeon).", "r²SCAN single point (4 atoms, 2,560 k-points): 50 s on 4 vCPUs (Intel Xeon).", "Together these used 13 vCPU-minutes."]}}